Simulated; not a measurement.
{"formula": "MoO3", "space_group": "R3c", "property": "band gap under pressure", "method": {"name": "r²SCAN, from cells of slightly less and more volume with the shape and atoms relaxed, at 0 K", "program": "dft", "known_error": "In our tests of r²SCAN on nine mostly stiff crystals without moments, the gap's dE/d ln V was on average 1.0 eV from the measured one and its dE/dP 7 meV per GPa, though a soft crystal's error per GPa can be many times that."}, "notes": ["The remaining notes are on the crystal's structure and ground state.", "The gap in r²SCAN is typically 20 to 30% too narrow, by our tests."], "caution": "The crystal's structure or ground state is in some doubt; see the notes after the results.", "values": {"gap_slope_with_pressure_meV_per_GPa": 93.4, "gap_slope_with_log_volume_eV": -2.67, "least_direct_gap_slope_with_log_volume_eV": -2.95, "hydrostatic_bulk_modulus_GPa": 28.6}, "structure": {"cell": {"a": 5.266, "c": 13.459}, "sites": [["Mo", "6a", 0, 0, 0], ["O", "18b", 0.0002, 0.4286, 0.2747]], "relaxed_in": "r²SCAN", "starting_structure": "a calculated one from the Alexandria database"}, "ground_state": {"method": "r²SCAN", "program": "dft", "energy_above_hull_meV_per_atom": 14, "band_gap_eV": 2.76, "magnetic_order": "none"}, "notes_on_the_results": {"notes": ["With 2% less and more volume (steps of 0.02 in ln V), and the shape and atoms relaxed, the pressure changes by +0.60 and −0.54 GPa, which is a bulk modulus of 28.6 GPa. Each 1% of volume changes a by 0.47% and c by 0.05%.", "The r²SCAN gap changes by +53 meV when squeezed and by −54 meV when stretched, so dE/d ln V is −2.67 eV and dE/dP is 93.4 meV per GPa.", "The least direct gap changes by +57 meV when squeezed and by −61 meV when stretched, so its dE/d ln V is −2.95 eV and its dE/dP is 103.2 meV per GPa.", "The remaining notes are on the crystal's structure and ground state.", "The crystal's relaxation began in space group Cc with 8 atoms in the primitive cell, and ended within 0.03 Å of the higher symmetry of space group R3c.", "The crystal lies 14 meV per atom above another structure of this formula, one from the Materials Project in space group P2_1/c."]}, "run_times": {"this_property": ["r²SCAN relaxation in a fixed cell, 9 runs (8 atoms, 7×7×7 k-mesh): from 8 s (1 step) to 17 s (7 steps) on 16 vCPUs (AMD EPYC), summing to 1.9 min.", "r²SCAN single point with band energies, 3 runs (8 atoms, bands at 87 k-points): from 10 s (100 k-points) to 11 s (96 k-points) on 4 vCPUs (AMD EPYC), summing to 32 s.", "Together these used 33 vCPU-minutes."]}}